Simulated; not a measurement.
{"formula": "LiZrSe2", "space_group": "P-3m1", "property": "orbital make-up of the electronic states", "method": {"name": "r²SCAN, with Löwdin's projections of the states", "program": "our DFT code", "known_error": "In our tests on 61 crystals, our DFT code and VASP agreed within 0.05 eV on a centre and 1 point on a share nine times in ten, but another choice of orbitals often changes a share by 10 to 60% of itself, and typically moves a centre by 0.1 eV, or by 0.3 for an early metal's d and 0.7 for a metal's p."}, "notes": ["Our DFT code projects the states on free atoms' orbitals, made orthogonal by Löwdin's method, and our own script averages over energy, so counts and shares are approximate.", "A shell's centre is the mean energy of the middle 80% of its filled states, over all its element's atoms, and its marks are the means around their 10% and 90% points. Its count includes its share of the bonds, so a formally empty shell has one too.", "Energies are from the Fermi level, and states are counted down to −17 eV. A shell may have gaps between its marks, so its centre is a mean and needn't be a level. Weight in a distant band can pull a mark far out, and the centre too.", "Densities of states are of both spins, and are converged to about 5%, except beside narrow peaks and in dips. Those at the Fermi level are averaged over about 0.1 eV, so beside a steep edge they take in its tail.", "The rest of the states lies in shells that aren't named, such as most elements' outer s, or in no orbital, as between the atoms. Most metals' empty p shells aren't projected on, so their neighbours' counts and shares take in part of that weight.", "These states are calculated without spin–orbit coupling, which would split Se 4p.", "The remaining notes are on the crystal's structure and ground state.", "A real form can lie above another if it is made at high pressure or temperature. DFT can also misrank two forms, as r²SCAN puts rutile above anatase, and hcp Co above bcc."], "values": {"filled_shells": {"Zr 4d": {"electrons_per_atom": 2.9, "centre_eV": null, "lower_mark_eV": null, "upper_mark_eV": -0.3}, "Se 4p": {"electrons_per_atom": 4.8, "centre_eV": -4.15, "lower_mark_eV": -5.7, "upper_mark_eV": -2.7}}, "states_at_the_fermi_level_per_eV_per_atom": 0.4, "mean_states_per_eV_per_atom_in_ranges_from_the_fermi_level": {"−1.5 to 0 eV": 0.17, "−0.3 to 0 eV": 0.35, "0 to 0.3 eV": 0.47, "0 to 1.5 eV": 0.46}, "shares_at_the_fermi_level_percent": {"Zr 4d": 79, "Se 4p": 15, "the rest": 7}, "states_at_the_fermi_level_per_eV_per_atom_of_its_element": {"Zr 4d": 1.25, "Se 4p": 0.12}}, "structure": {"cell": {"a": 3.744, "c": 6.665}, "sites": [["Li", "1a", 0, 0, 0], ["Zr", "1b", 0, 0, 0.5], ["Se", "2d", "1/3", "2/3", 0.2495]], "relaxed_in": "r²SCAN", "starting_structure": "a calculated one from the Materials Project"}, "ground_state": {"method": "r²SCAN", "program": "our DFT code", "energy_above_hull_meV_per_atom": 15, "magnetic_order": "none"}, "notes_on_the_results": {"notes": ["Part of Zr 4d lies far down, among the s bands, which pull its lower mark down to −9.1 eV, and can pull its centre too, which comes out at −3.47 eV, so neither is given as a value.", "Within 1.5 eV of the Fermi level the density of states, per eV and atom and averaged over about 0.1 eV, is highest (0.52) at +0.65 eV. Unaveraged, it is under 0.002, as in a gap or a very light band, from about −1.63 to −1.08 eV.", "The remaining notes are on the crystal's structure and ground state.", "The crystal lies 15 meV per atom above another structure of this formula, one from Alexandria in space group P6_3/mmc."]}, "run_times": {"this_property": ["Our DFT code, r²SCAN single point with density of states (4 atoms, 726 k-points, 4,000-point k-mesh for the density of states): 16 s on 4 vCPUs (AMD EPYC)."]}}